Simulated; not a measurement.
{"material": "amorphous Sc₂O₃", "defect": "Br in place of O", "method": "These results are calculated by density functional theory, in the hybrid HSE06 unless a key names another functional. The film is modelled by 6 periodic cells, with no surface, which were chosen from 11 for a low energy and a wide gap. First the learned potential PET-MAD-S 1.6 quenched them from the melt at about 300 K/ps, with springs to keep hot anions from pairing. r²SCAN then aged each by keeping whichever of over 100 local disturbances lowered it, and r²SCAN+rVV10 relaxed it to zero stress. Plain r²SCAN then relaxed its atoms once more. Each site is a random O atom of a cell. The film only relaxes about the defect, and isn't melted or annealed with it, so an impurity that was there during growth may be bonded otherwise. Our plane-wave PAW DFT code relaxed each charge at fixed volume and spin, first in r²SCAN (500 eV) from distorted starts and from the neighbouring charges' structures, and then in HSE06 (450 eV) from the best of those, at Γ. Spin–orbit coupling and zero-point motion are left out. Charged cells have Kumagai and Oba's correction, and vertical levels that of Gake et al., both in our own code, with the film's dielectric constants from perturbation theory in r²SCAN, at Γ in one to three of its cells.", "known_error": "In our tests, mostly on vacancies, H and main-group guests in oxides and nitrides, a site's thermodynamic level in HSE06 moved by 0.05 eV in VASP at the same structures (root mean square), by 0.2 in a cell four times as large, and by 0.2 with 60% more starts, which moved a mean of six sites by 0.1. Most hardly moved, and a few by 1 eV or more. Those starts moved HSE06's vertical levels by 0.4 eV, and formation energies in both HSE06 and r²SCAN by 0.2, apart from two sites in Si₃N₄. Where we compared them, HSE06's gaps of such cells lay from about 1.5 eV under measured ones (SiO₂ and AlN) to about 1 over (Nb₂O₅), so whether a level near an edge is in a real film's gap isn't settled.", "check_against_measurements": "In HSE06, eleven vertical levels in amorphous oxides were 0.9 eV from measured absorption, photoemission and detrapping energies (root mean square), which misses our bar of 0.6, though an absorption also has the attraction that these leave out. The error in a change was 1.2 eV, against 2.1 for predicting none. HSE06's thermodynamic levels in two silicate glasses failed against redox potentials in melts: under 80% of pairs were in order, and changes were worse than predicting none. A melt compensates each charge and these cells don't, and the errors follow the defect's charge, by about 1 eV for each unit.", "definitions": "A level is the Fermi level at which two relaxed charges are equal in energy, whatever barrier lies between them. A vertical level keeps the atoms of its first charge, and has no attraction between electron and hole. Each method's edges are its own highest filled and lowest empty levels of the same cell with nothing added. They can be tail states, and they and the film's own traps can lie on the miscoordinated atoms that a fast quench leaves. U is the level at which a charge gains an electron less that at which it loses one. It is given only at sites where every carrier is on or beside the defect, so its mean needn't be the difference of the mean levels. A carrier counts as spread if under about half of it lies in a sphere of 15 atoms' volume. So small a cell can't hold a shallow, hydrogen-like state. A state with no unpaired electron is spin-restricted. Each method has its own state of each charge, which is the lowest that it found, except that one with a spread carrier has to be 0.7 eV lower to count, and one with a carrier trapped elsewhere 0.5 eV. Charges that weren't tried can be lower, as the film itself can trap further carriers. A bond is any contact within 0.45 Å of the covalent radii's sum that no third atom bridges at over 80°. Formation energies have the Fermi level at the method's own valence edge, and exchange atoms with solid Br₂ and O₂ molecules. They leave out what the glass itself gained, where undoing the defect shows a gain.", "charges_tried": ["+1", "0", "−1"], "sites": 5, "further_sites_left_out_as_their_cells_began_to_crystallise_in_the_search": ["site 6 of 6"], "levels": [{"charges": "+1/0", "above_valence_edge_in_hse06_ev": {"mean": 4.69, "standard_deviation": 0.12, "sites": 5}, "below_conduction_edge_in_hse06_ev": {"mean": 0.79, "standard_deviation": 0.17, "sites": 5}, "above_valence_edge_by_site_in_hse06_ev": [4.81, 4.67, 4.51, 4.69, 4.79], "above_valence_edge_where_all_carriers_are_on_or_beside_the_defect_in_hse06_ev": {"mean": 4.76, "standard_deviation": 0.08, "sites": 3}, "above_valence_edge_in_r2scan_ev": {"mean": 3.81, "standard_deviation": 0.14, "sites": 5}, "notes_on_hse06": ["At 3 of the 5 sites the spin changes on the atoms beside the Br, and hardly on the Br itself.", "At 2 of the 5 sites a carrier lies mainly on the film's atoms beyond the defect's first neighbours at charge 0, in a trap that the film has anyway or that the defect made."]}, {"charges": "0/−1", "above_valence_edge_in_hse06_ev": {"mean": 5.12, "standard_deviation": 0.11, "sites": 5}, "below_conduction_edge_in_hse06_ev": {"mean": 0.36, "standard_deviation": 0.16, "sites": 5}, "above_valence_edge_by_site_in_hse06_ev": [5.07, 5.21, 4.94, 5.16, 5.21], "above_valence_edge_where_all_carriers_are_on_or_beside_the_defect_in_hse06_ev": {"mean": 5.16, "standard_deviation": 0.08, "sites": 3}, "above_valence_edge_in_r2scan_ev": {"mean": 4.16, "standard_deviation": 0.14, "sites": 5}, "notes_on_hse06": ["At 3 of the 5 sites the spin changes on the atoms beside the Br, and hardly on the Br itself.", "At 2 of the 5 sites a carrier lies mainly on the film's atoms beyond the defect's first neighbours at charge 0 and −1, in a trap that the film has anyway or that the defect made."]}], "vertical_levels": [{"from_charge": "+1", "to_charge": "0", "above_valence_edge_in_hse06_ev": {"mean": 5.43, "sites": 1}, "below_conduction_edge_in_hse06_ev": {"mean": 0.24, "sites": 1}, "above_valence_edge_by_site_in_hse06_ev": [null, 5.43, null, null, null], "notes_on_hse06": ["At 4 of the 5 sites there is no value, as a carrier lay away from the defect, the orbital nearest the gap wasn't the defect's, the changed state wasn't found on it, or a calculation failed. The mean leaves such sites out."]}, {"from_charge": "0", "to_charge": "+1", "above_valence_edge_in_hse06_ev": {"mean": 3.67, "standard_deviation": 0.05, "sites": 3}, "below_conduction_edge_in_hse06_ev": {"mean": 1.85, "standard_deviation": 0.22, "sites": 3}, "above_valence_edge_by_site_in_hse06_ev": [3.61, 3.68, null, null, 3.72], "notes_on_hse06": ["At 2 of the 5 sites there is no value, as a carrier lay away from the defect, the orbital nearest the gap wasn't the defect's, the changed state wasn't found on it, or a calculation failed. The mean leaves such sites out."]}, {"from_charge": "−1", "to_charge": "0", "above_valence_edge_in_hse06_ev": {"mean": 4.36, "standard_deviation": 0.11, "sites": 2}, "below_conduction_edge_in_hse06_ev": {"mean": 1.13, "standard_deviation": 0.13, "sites": 2}, "above_valence_edge_by_site_in_hse06_ev": [null, 4.44, null, null, 4.28], "notes_on_hse06": ["At 3 of the 5 sites there is no value, as a carrier lay away from the defect, the orbital nearest the gap wasn't the defect's, the changed state wasn't found on it, or a calculation failed. The mean leaves such sites out."]}], "u_by_charge_in_hse06_ev": {"0": {"mean": 0.4, "standard_deviation": 0.14, "sites": 3}}, "states_in_hse06": [{"charge": "+1", "sites_where_it_is_the_lowest_of_the_charges_tried_somewhere_in_the_gap": 5, "sites_by_unpaired_electrons": {"0": 5}, "bonds_of_the_added_Br": {"Sc": {"mean_number": 5.0, "mean_length_angstrom": 2.85}}, "formation_energy_in_r2scan_ev": {"mean": 1.29, "standard_deviation": 0.72, "sites": 5}}, {"charge": "0", "sites_by_where_its_carriers_lie": {"on or beside the defect": 3, "some trapped elsewhere in the film": 2}, "sites_where_it_is_the_lowest_of_the_charges_tried_somewhere_in_the_gap": 5, "sites_by_unpaired_electrons": {"1": 5}, "sites_by_element_with_most_spin": {"Sc": 5}, "the_guests_spin_and_bonds_are_of": "the 3 of these sites with no carrier elsewhere", "spin_on_the_added_Br_where_the_state_has_unpaired_electrons": {"mean": 0.03, "standard_deviation": 0.01, "sites": 3}, "bonds_of_the_added_Br": {"Sc": {"mean_number": 6.0, "mean_length_angstrom": 2.91}}, "formation_energy_in_r2scan_ev": {"mean": 5.1, "standard_deviation": 0.64, "sites": 5}}, {"charge": "−1", "sites_by_where_its_carriers_lie": {"on or beside the defect": 3, "some trapped elsewhere in the film": 2}, "sites_where_it_is_the_lowest_of_the_charges_tried_somewhere_in_the_gap": 5, "sites_by_unpaired_electrons": {"0": 5}, "the_guests_spin_and_bonds_are_of": "the 3 of these sites with no carrier elsewhere", "bonds_of_the_added_Br": {"Sc": {"mean_number": 5.7, "mean_length_angstrom": 2.87}}, "formation_energy_in_r2scan_ev": {"mean": 9.26, "standard_deviation": 0.63, "sites": 5}}], "film": {"cells": 6, "atoms_in_a_cell": {"O": 63, "Sc": 42}, "atoms_of_all_its_cells_by_number_of_bonds_in_r2scan": {"O": {"3": 54, "4": 289, "5": 35}, "Sc": {"5": 50, "6": 171, "7": 31}}, "density_in_r2scan_rvv10_g_per_cm3": 3.82, "static_dielectric_constant_in_r2scan": 20.23, "electronic_dielectric_constant_in_r2scan": 4.37, "gap_in_hse06_ev": 5.48, "gap_in_r2scan_ev": 4.2, "cells_found_to_trap_one_hole_stably_with_nothing_added_in_hse06": "6 of 6", "level_of_that_hole_above_valence_edge_in_hse06_ev": {"mean": 0.9, "standard_deviation": 0.07, "sites": 6}, "cells_found_to_trap_one_electron_stably_with_nothing_added_in_hse06": "6 of 6", "level_of_that_electron_above_valence_edge_in_hse06_ev": {"mean": 4.99, "standard_deviation": 0.14, "sites": 6}}, "run_times": ["a batch of r²SCAN relaxations in our DFT code, 81 runs (105 atoms): 13 to 548 s each on 16 vCPUs (AMD EPYC).", "a batch of HSE06 relaxations in our DFT code, 32 runs (2 to 105 atoms): 22 to 1,030 s each on 16 vCPUs (AMD EPYC, Intel Xeon).", "a batch of HSE06 single points in our DFT code, 4 runs (105 atoms): 90 to 180 s each on 16 vCPUs (AMD EPYC)."]}